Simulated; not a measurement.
{"film": "amorphous In–Zn oxide (In:Zn = 2:1)", "defect": "an oxygen vacancy", "method": "Plane-wave PAW DFT in VASP 6.6.1, with the potentials In_d, Ga_d_GW, Zn, O and H, at 450 eV, in a periodic amorphous cell of about 72 metal atoms, made self-consistent at the one k-point (¼, ¼, ¼). Each run begins with a rough one in PBEsol, which in a charged cell gives a BRMIX warning, as it starts from neutral atoms. Every run is a single point at a structure that r²SCAN relaxed in our DFT code, in a cell that a learned potential had quenched. A defect's structure is a minimum from a search about one site. It needn't be the lowest there, nor its charge the stable one. The cell has one defect for about 100 O, and a uniform background cancels any charge. Its O are matched to the perfect film's by the least movement, which also names any vacant site, and a distance from the defect is from the nearest of that site and its H. r²SCAN and LAK are meta-GGAs, and HSE06 is a screened hybrid. A shift is a core electron's binding energy, as XPS sees it, less its element's mean in the perfect cell. An initial-state shift has no hole, and is that of the depth of r²SCAN's 1s level, for the metals too. A shift with the hole comes from the cost in total energy of taking an electron from one atom's O 1s, In 3d, Ga 2p or Zn 2p shell and out of the cell, while the valence electrons relax, without spin, and the atoms and the other core electrons are held. That cost less the 1s level's depth is set against its mean over eight O, or two atoms of that metal, drawn at random from the perfect cell, and the difference is added to the initial-state shift. A defect's cell is aligned with the perfect one on the levels of the half of the atoms that lie furthest from the defect. The atoms described are any hydroxyl's O, the nearest metal to any H on metal and, where electrons are trapped, the nearby metal or pair of metals whose spheres gain most s electrons in r²SCAN. Beside an H, those must also match the metals that hold the electrons in our DFT code. If that leaves no O or no metal, the most changed one is added, which is that within 4 Å whose 1s level the defect moves most, up or down. In, Ga and Zn count as bonded to O within 2.65, 2.35 and 2.5 Å, and to H within 2.45, 2.2 and 2.25, and H to O within 1.3.", "film's_making": "The film is modelled by 8 cubic, periodic and stoichiometric cells of 168 atoms, with no surface and no hydrogen of their own. A learned potential cooled each from a melt, at 30 K/ps from 1,900 to 700 K, at no pressure. Most compositions were cooled more slowly, but those like this one then tend to crystallise. r²SCAN relaxed the cells to zero pressure, though a cube keeps a shear stress of about 1 GPa, and aged them: it put a vacancy (neutral, and +2) or a proton at each O, or a hydride beside each metal atom, relaxed, undid that and relaxed again, and kept any form that was over 0.04 eV lower with no O–O or metal–metal bond. A wider search can still find lower ones. A sputtered or ALD film isn't made so, and its structure may differ.", "known_errors": "An initial-state shift can have the wrong sign beside a defect: in our first 450 or so defects, r²SCAN's hole added 0.4 to 1.0 eV at a hydroxyl, and took 0.3 to 1.0 eV from a metal with trapped electrons, 0.2 ± 0.1 from a hydride's metal and 0.1 ± 0.2 from an O beside a vacancy. Beside a charged defect that was alone, with no free carriers, the shifts would be roughly 0.2 eV higher for each positive charge and lower for each negative one, which can be 100% of them, and that isn't added. The few drawn atoms leave the zero of the shifts with a hole unsure by about 0.04 eV, or 8% of a shift of 0.5 eV. In five defects' cells, a cutoff of 600 eV or four k-points moved r²SCAN's shifts by at most 0.01 eV, or 2% of their mean size. Between gases, such shifts were within about 5% of those of PySCF with all electrons, though each metal had only two or three gases. No larger cell was tried, and no second code has repeated a film.", "lab_check": "Against hydroxyls' measured O 1s shifts in eight crystalline hydroxides and oxyhydroxides, r²SCAN's were 14% (0.16 eV) off on average, mostly too small, which passes our bar of 25%. LAK's and HSE06's were 12% off. In amorphous InGaZnO₄, ZnGa₂O₄ and ZnAl₂O₄, seven separations of O 1s from a metal's line, less the same in that metal's own oxide, were 92% (0.23 eV) off in r²SCAN, which misses that bar, though the sources themselves scatter by 0.1 to 0.3 eV. The shifts of metal–metal bonds in GaSe and InSe had the right sign and were 33% too small, but are too few for a test. No shift at a vacancy or a hydride was checked.", "series": "XPS shifts: oxygen vacancies in amorphous In–Zn oxide (In:Zn = 2:1)", "cell": {"name": "cell 3, site 156", "atoms_with_no_defect": "In48 Zn24 O96", "side_Å": 13.03, "film's_density_g/cm³": 6.48}, "charge": "+2", "metals_about_the_vacant_site_in_the_perfect_film": "In4", "atoms_within_4_Å_of_the_defect_or_described_below,_by_their_numbers_in_this_cell,_xyz_in_Å": "the vacant site: 0.00 0.00 0.00; O 157: -1.18 -0.86 -1.21; In 44: -1.59 1.10 1.38; In 31: -1.08 -2.21 0.31; In 3: 1.92 0.96 1.32; O 144: 0.21 2.04 1.58; O 99: -1.51 -0.84 2.04; In 8: -1.06 0.99 -2.26; O 158: -2.02 1.81 -0.52; O 95: 2.55 1.18 -0.58; O 130: 0.59 -3.26 0.91; O 72: 2.58 -0.76 2.14; O 136: 0.65 2.10 -2.67; Zn 48: 2.34 -2.34 1.08; O 73: 2.82 -1.94 -0.71; In 9: 1.96 3.04 -1.35; In 20: -1.55 -2.27 -2.85", "about_this_form": ["The perfect film here is a lower form of the cell, to which the search for this defect led, though the drawn atoms are the first form's."], "atoms": [{"line": "O 1s of atom 144", "is": "the most changed O within 4 Å", "neighbours_(and_how_many_O_each_metal_has)": "In at 2.03 Å (4 O), In at 2.05 Å (4 O), In at 2.17 Å (6 O)", "from_the_defect_Å": 2.59, "in_the_perfect_film": "In at 2.04 Å (5 O), In at 2.09 Å (6 O), In at 2.12 Å (5 O)", "moved_from_there_Å": 0.33, "initial-state_shift_in_r²SCAN_eV": 0.21, "of_which_the_change_from_the_perfect_film_eV": 0.45, "shift_with_the_hole_eV": {"r²SCAN": 0.24, "LAK": 0.27, "HSE06": 0.27}}, {"line": "In 3d of atom 3", "is": "the most changed metal within 4 Å", "neighbours": "O at 2.01, 2.01, 2.05 and 2.08 Å; nearest metal In at 3.06 Å", "from_the_defect_Å": 2.52, "in_the_perfect_film": "O at 2.03, 2.07, 2.12, 2.16 and 2.18 Å; nearest metal In at 3.12 Å", "moved_from_there_Å": 0.37, "initial-state_shift_in_r²SCAN_eV": -0.05, "of_which_the_change_from_the_perfect_film_eV": 0.49, "shift_with_the_hole_eV": {"r²SCAN": 0.0, "LAK": -0.03, "HSE06": 0.08}}], "other_atoms_within_4_Å": {"columns": "the atom (and its neighbours), its distance from the defect in Å, its initial-state shift in r²SCAN, and the change in that from the perfect film, in eV", "rows": ["O 157 (In3, was In3Zn) 1.89 -0.09 -0.28", "In 44 (4 O, was 5 O) 2.37 0.33 0.40", "In 31 (5 O) 2.48 0.13 -0.02", "O 99 (In3Zn) 2.68 0.56 0.35", "In 8 (5 O, was 6 O) 2.69 0.09 -0.18", "O 158 (In3Zn) 2.77 0.55 0.21", "O 95 (In3) 2.87 0.07 0.36", "O 130 (InZn3) 3.43 0.27 0.04", "O 72 (InZn3) 3.44 0.46 0.40", "O 136 (In2Zn) 3.46 -0.26 0.03", "Zn 48 (4 O) 3.48 0.05 0.09", "O 73 (In2Zn) 3.50 -0.01 -0.03", "In 9 (5 O) 3.86 0.01 -0.04", "In 20 (6 O) 3.96 -0.57 -0.26"]}, "initial-state_shifts_in_r²SCAN_of_the_cell's_95_O": {"mean_change_from_the_perfect_film_of_the_9_within_4_Å_eV": 0.17, "greatest_eV": {"here": 0.73, "at_the_same_sites_in_the_perfect_film": 0.81}, "number_over_+0.8_eV": {"here": 0, "at_the_same_sites_in_the_perfect_film": 1}}, "rough_addition_to_the_shifts_beside_the_defect_if_it_were_alone,_with_no_background_or_free_carriers,_as_a_point_charge_in_the_film's_calculated_static_permittivity_eV": 0.36, "mean_seconds_for_one_hole_on_16_vCPUs,_with_the_last_two_starting_from_r²SCAN's_orbitals": {"the start in PBEsol": 225, "r²SCAN": 400, "LAK": 456, "HSE06": 2002}, "run_times": ["r²SCAN ground state, with core levels and field gradients, in VASP, 2 runs (167 to 168 atoms): 682 to 726 s each on 16 vCPUs (Intel Xeon).", "single points with a core hole in r²SCAN, then LAK, then HSE06, in VASP, 2 runs (167 atoms): 2,596 to 3,574 s each on 16 vCPUs (Intel Xeon).", "LAK ground state, with core levels and field gradients, in VASP (167 atoms): 869 s on 16 vCPUs (AMD EPYC).", "HSE06 ground state, with core levels and field gradients, in VASP (167 atoms): 3,032 s on 16 vCPUs (AMD EPYC)."]}